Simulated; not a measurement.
{"formula": "Be3Mn4Si3O12S", "space_group": "P-43n", "property": "relaxed structure and ground state", "method": {"name": "r²SCAN+D3", "program": "dft", "in_general": "The crystal is relaxed with density functional theory in a plane-wave PAW code, using r²SCAN+D3, with spin. That is r²SCAN, a meta-GGA functional, with the D3(BJ) correction for dispersion forces. DFT starts from a learned potential's guess (PET-MAD or PET-OMat) where that lies near the starting structure, and from the starting structure too where the guess goes far. A few collinear magnetic orders are tried wherever a moment survives, and the relaxation keeps the starting symmetry unless such an order lowers it. All this is at 0 K, for perfectly ordered crystals, without zero-point energy, spin–orbit coupling or a Hubbard U. D3 adds an attraction between pairs of atoms, whose strength goes by their elements and their numbers of neighbours. It is used with Becke–Johnson damping and without its three-body term. D4 has one, but its pair terms differ too, since they depend on charges and have other fitted numbers. In the binding between layers, chains or molecules, that difference outweighed the triples in about half of 38 crystals that we compared. For some elements the pairs' strength can change abruptly with the number of neighbours, which put steps of up to 75 meV per atom in the energies of their measured crystals as we scaled the cells. Such steps turned up with Cr, Mn, Fe, Co, Ni, Ge, Mo, Tc, Ru, Pd, In, Sn, W, Re, Tl and Pb, though seldom with some of them."}, "notes": ["The dispersion term of r²SCAN+D3 can change abruptly with an atom's number of neighbours. As we scaled measured crystals' cells, this put steps of up to 75 meV per atom in the energies of some with Mn. We didn't check this crystal or its elements' references for such a step. One could make its cell and energy wrong."], "caution": "Some of these results are doubtful; see the notes after them.", "values": {"volume_Å3_per_atom": 12.12, "density_g_per_cm3": 3.31, "formation_energy_eV_per_atom": -2.631, "band_gap_eV": 3.42, "least_direct_gap_eV": 3.46, "magnetic_order": "antiferromagnetic", "net_spin_moment_μB_per_formula_unit": 0.0, "largest_atomic_spin_moment_μB": 4.02}, "structure": {"cell": {"a": 8.23}, "sites": [["Be", "6c", 0.25, 0.5, 0], ["Mn", "8e", 0.1682, 0.1682, 0.1682], ["Si", "6d", 0.25, 0, 0.5], ["O", "24i", 0.0857, 0.3596, 0.6404], ["S", "2a", 0, 0, 0]], "relaxed_in": "r²SCAN+D3", "starting_structure": "a calculated one from the Materials Project", "before_relaxation": {"space_group": "P-43n", "cell": {"a": 8.387}, "sites": [["Be", "6c", 0.25, 0.5, 0], ["Mn", "8e", 0.1713, 0.1713, 0.1713], ["Si", "6d", 0.25, 0, 0.5], ["O", "24i", 0.0818, 0.3583, 0.6416], ["S", "2a", 0, 0, 0]]}}, "notes_on_the_results": {"notes": ["Relaxed Be₃Mn₄Si₃O₁₂S: space group P-43n, 46 atoms in the primitive cell, 12.12 Å³ per atom, 3.31 g/cm³", "Neighbours: Be has 4 O at 1.63 Å [BeO₄ tetrahedron]. Mn has 3 O at 2.05 Å and 1 S at 2.40 Å [MnO₃S tetrahedron, angles 102 to 116°]. Si has 4 O at 1.63 Å [SiO₄ tetrahedron]. O has 1 Be at 1.63 Å, 1 Si at 1.63 Å and 1 Mn at 2.05 Å. S has 4 Mn at 2.40 Å. The shortest Be–Si distance is 2.91 Å, Be–Mn 3.13 Å, Mn–Si 3.13 Å and Mn–Mn 3.92 Å.", "Formation energy: −2.631 eV per atom, from hcp Be (space group P6_3/mmc), antiferromagnetic δ-Mn (space group Im-3m, not its usual form), Si (space group Fd-3m), O₂ molecules and orthorhombic S₈ (space group Fddd).", "D3's coefficients for Mn aren't steady in this crystal. As its lengths go from 85% to 102%, their change moves D3's energy by 30 meV per atom, by the program s-dftd3. In our tests of HSE06+D3, crystals in which it moved by over 8 meV per atom typically came out 2% larger in volume than in r²SCAN+rVV10, and others 3% smaller. So this cell and its energy may be false.", "Magnetism: antiferromagnetic, with no net moment. Spins are opposed in 2/3 of the Mn–Mn pairs at 3.92 Å and in 2/3 at 4.53 Å. The spins form alternating (100) layers, 1.4 to 2.8 Å apart. The moments within atomic spheres, whose radii are about 0.4 of each atom's shortest bond and so grow with it, are Mn ±4.02, O ±0.04 μB.", "This is the lowest state found from 22 collinear starts. On the structure relaxed from parallel spins, rougher runs with fewer k-points give the states these energies in meV per Mn, by the share of Mn–Mn pairs that are opposed: this order (2/3 at 3.96 Å, 2/3 at 4.53 Å and 2/3 at 6.12 Å), −35; 2/3 at 3.96 Å, 2/3 at 4.53 Å and 1/3 at 6.12 Å, −35; 2/3 at 3.96 Å, half at 4.53 Å and 2/3 at 6.12 Å, −34; 2/3 at 3.96 Å, half at 4.53 Å and 1/3 at 6.12 Å, −34; parallel, 0. With each relaxed and with the full k-points, this state lies 37 meV per Mn below parallel spins. The list leaves out further states, from −34 up.", "Band gap (r²SCAN+D3): 3.42 eV, indirect, from M to Γ. The least direct gap is 3.46 eV, at Γ."], "on_the_method": {"caveats": ["D3's coefficients for Mn aren't steady in this crystal. As its lengths go from 85% to 102%, their change moves D3's energy by 30 meV per atom, by the program s-dftd3. In our tests of HSE06+D3, crystals in which it moved by over 8 meV per atom typically came out 2% larger in volume than in r²SCAN+rVV10, and others 3% smaller. So this cell and its energy may be false.", "D3's coefficients change steeply with this crystal's size, which may have given it a false cell, energy, modulus or magnetic order."]}}, "run_times": {"this_calculation": ["The learned potential PET-OMat, first guess at the structure, which DFT may not use (46 atoms): 10 s on 4 vCPUs (Intel Xeon).", "r²SCAN+D3 single point, 3 runs (46 atoms, spin-polarised): from 17 s (16 k-points, light settings) to 33 s (3×3×3 k-mesh) on 4 vCPUs (AMD EPYC), summing to 69 s.", "r²SCAN+D3 single point, 23 runs (spin-polarised): from 8 s to 48 s (both of those: 46 atoms, 3×3×3 k-mesh, light settings) on 16 vCPUs, summing to 10 min.", "r²SCAN+D3 relaxation, 3 runs (46 atoms, 3×3×3 k-mesh, spin-polarised): from 25 s to 62 s (both of those: 5 steps) on 16 vCPUs, summing to 2.0 min.", "r²SCAN+D3 single point with band energies, 2 runs (46 atoms, 5×5×5 k-mesh, spin-polarised): 60 s (bands at 26 k-points) and 4.0 min (bands at 71 k-points) on 16 vCPUs (AMD EPYC).", "s-dftd3, D3 dispersion energies at several volumes (46 atoms): 1 s on 4 vCPUs (Intel Xeon).", "Together these used 4.7 vCPU-hours."]}}